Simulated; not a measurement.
{"material": "amorphous SiO₂/largely crystalline HfO₂ with an oxide layer of 75% Pm and 25% Sn", "family": "dipole layers between amorphous silica and largely crystalline hafnia", "design": {"dopant": "Sn", "codopant": "Pm", "share": 75}, "added_cations_1e14_per_cm2": {"Pm": 5.44, "Sn": 1.81}, "method": "Learned potentials made this structure. NEP89 quenched the two films, and PET-MAD relaxed them, and then, with every mass set to 25 u, melted the middle of the stack at 5000 K, held it at 3200 K for 4.5 ps, cooled it to 1400 K in 9 ps and then to 100 K, and relaxed it. r²SCAN in our DFT code at 500 eV (PAW, Γ point, dipole correction) then relaxed it for up to 12 steps, towards 0.12 eV/Å. Atoms tagged 0 stayed where the potentials put them, and those tagged 2 moved as one body. The undoped stacks' and crystalline oxides' values were calculated beforehand in our DFT code, with the same PAW files. A threshold shift is the vacuum step of a blank, which is the same stack with a layer of HfO₂, less this stack's. The learned potential is poor for open 4f shells, so it melted La in place of Pm, and only the DFT relaxation tells the two apart. There Pm is trivalent, with its 4f electrons held in the core, so their levels are left out of the gap.", "check_against_measurements": "This method missed its check: for six elements, differences between mean shifts were 0.32 V off, where 0.25 was allowed and predicting no change gives 0.44. That supports a large change's direction, and not its size. The other quantities are unchecked. No measured shift was compared for Pm. No measured shift was compared for Sn.", "limits": "There is no silicon channel, gate metal or fixed charge, and the layer was put at the interface by hand. The potentials have no explicit long-range electrostatics. PET-MAD's energies favour large dipoles more than r²SCAN's do, so it probably exaggerates differences between layers. The slab's free faces can set its gap. The melt's height is fixed by an assumed volume for each oxide, which the added thickness mostly repeats.", "note": "This is one small glass. Its step scatters from glass to glass by 0.6 to 1.2 V, depending on the layer, so only the mean of many is a prediction. A state's shares are as our DFT code divides it among the atoms, and another division would give other shares.", "caution": "Some of these results are doubtful; see the notes after them.", "zero_of_the_shifts": "The blank only adds HfO₂ to HfO₂, which should shift nothing, yet its vacuum step lies 0.26 ± 0.05 V from that of the stack with no layer, for an unknown cause. So the zero of these shifts is unsure by about that much, and those from the blank were mostly more negative than the measured ones.", "threshold_shift_of_all_cells_V": {"mean": -0.425, "standard_error": 0.08, "cells": 123, "mean_from_the_stack_with_no_layer": -0.168}, "r2SCAN": {"vacuum_step_hafnia_less_silica_eV": -1.167, "slab_gap_eV": 3.607, "highest_filled_state_shares": {"O": 0.95, "Si": 0.04, "Hf": 0.0, "Pm": 0.01, "Sn": 0.0}, "lowest_empty_state_shares": {"O": 0.55, "Si": 0.02, "Hf": 0.1, "Pm": 0.07, "Sn": 0.27}, "threshold_shift_V": 0.201, "largest_force_left_eV_per_angstrom": 0.101, "dopants": {"Pm": {"effective_coordination_number": 5.83, "oxygen_bond_angstrom": 2.404, "share_of_its_oxygens_on_Si": 0.55, "share_of_its_oxygens_on_Hf": 0.48}, "Sn": {"effective_coordination_number": 4.81, "oxygen_bond_angstrom": 2.015, "share_of_its_oxygens_on_Si": 0.5, "share_of_its_oxygens_on_Hf": 0.4}}, "Si_O_Si_bridges": 38, "oxygens_on_one_Si": 20, "O_O_bonds": 0}, "HSE06_on_that_structure": {"vacuum_step_hafnia_less_silica_eV": -1.3, "slab_gap_eV": 4.721}, "structure_from_the_learned_potentials": {"cell_angstrom": [10.5, 10.5, 29.0], "elements": "O Si Si Si O O O Si O O O O O O O Si O O Si Si O O Si O O Si O O Si O Si O Si O Si O O O Si O O O O O Si Si O O O Si O O O O Si O O Si O O O O O Si O Si O Si Si Si O O O O Hf O O O Hf Hf O Hf O Hf Hf O O Hf O O O O Hf O O O O Hf Hf O O O Hf O O Hf O O O O Hf O Hf Hf O O Hf Hf Hf O O O O O O O O O Hf O O Hf Hf Hf Hf O O O O Hf O O O O Pm O Sn O O Pm Pm Pm O O Sn O O Pm O O O Pm O O O", "tags": "000101011001010100111011011100010111100000010000100101010111101011000101121212111112222212121112122222221121222112121211212212111121221211222111111111111111111111111", "positions_angstrom": [[7.743, 0.365, 5.483], [9.655, 6.299, 8.102], [7.18, 1.645, 6.358], [6.827, 8.381, 12.708], [1.966, 5.513, 5.685], [2.758, 3.864, 9.641], [10.245, 7.582, 7.317], [1.811, 9.41, 10.201], [5.465, 3.47, 12.261], [6.762, 8.245, 5.289], [7.498, 1.3, 7.936], [2.843, 3.894, 12.286], [8.402, 5.485, 7.451], [3.758, 1.037, 16.286], [0.429, 5.288, 8.024], [10.406, 2.152, 14.261], [3.124, 0.401, 6.71], [3.268, 7.054, 7.448], [0.474, 0.418, 12.216], [4.13, 3.412, 13.196], [4.381, 6.25, 12.373], [9.973, 4.476, 5.732], [5.398, 6.439, 11.133], [2.111, 6.153, 10.936], [5.882, 6.712, 7.276], [0.819, 6.618, 14.182], [5.739, 8.041, 11.517], [7.441, 10.18, 10.014], [1.796, 0.036, 7.58], [5.55, 1.588, 6.159], [4.544, 6.226, 8.034], [0.516, 8.51, 10.545], [3.195, 3.532, 8.126], [9.287, 6.505, 9.643], [6.972, 4.085, 12.072], [9.641, 0.802, 14.609], [1.25, 10.089, 13.312], [1.057, 1.199, 8.474], [6.973, 10.341, 8.485], [4.412, 6.795, 5.149], [4.245, 4.676, 7.652], [9.366, 8.758, 5.297], [4.045, 2.17, 8.235], [4.028, 9.578, 14.034], [7.913, 9.271, 5.878], [8.308, 4.665, 6.054], [7.144, 5.593, 5.25], [2.264, 9.379, 8.625], [6.719, 5.538, 11.308], [2.872, 6.86, 5.87], [5.365, 10.351, 8.127], [4.8, 6.395, 9.63], [7.734, 9.245, 7.526], [3.072, 8.966, 11.091], [6.051, 6.814, 5.664], [0.51, 4.245, 10.87], [7.751, 3.126, 6.028], [8.088, 9.89, 11.468], [3.867, 1.858, 13.591], [9.4, 3.386, 14.702], [6.945, 10.071, 12.678], [1.903, 3.441, 7.114], [7.5, 4.136, 16.297], [0.908, 4.65, 6.591], [10.422, 7.478, 15.244], [7.744, 3.411, 14.813], [0.64, 10.018, 6.608], [0.274, 8.526, 6.117], [4.538, 0.976, 7.277], [2.13, 4.523, 10.981], [1.712, 7.989, 5.479], [1.343, 0.415, 10.837], [0.896, 3.815, 20.218], [2.268, 5.609, 22.029], [0.023, 2.112, 19.355], [10.241, 2.114, 21.823], [10.339, 6.345, 12.909], [2.268, 9.11, 22.032], [4.952, 2.151, 19.687], [4.831, 5.505, 19.716], [6.215, 0.318, 20.197], [10.485, 5.486, 19.646], [0.279, 2.008, 12.619], [3.734, 9.108, 23.43], [6.398, 0.366, 22.328], [7.514, 2.117, 22.03], [4.986, 5.615, 21.846], [6.398, 7.363, 22.328], [3.601, 9.017, 17.886], [5.029, 0.362, 23.802], [2.176, 7.358, 13.796], [7.844, 3.866, 23.846], [10.465, 9.213, 19.673], [3.891, 3.81, 19.19], [7.783, 7.087, 16.603], [7.511, 9.115, 22.033], [3.787, 0.544, 19.379], [3.734, 2.108, 23.43], [8.991, 2.114, 23.41], [10.283, 7.364, 23.777], [7.843, 0.366, 23.845], [10.239, 5.613, 21.823], [3.733, 5.609, 23.428], [4.986, 9.114, 21.847], [0.714, 7.331, 20.191], [7.65, 0.308, 18.584], [2.586, 7.358, 23.846], [3.589, 6.17, 16.717], [2.586, 3.859, 23.846], [5.029, 7.36, 23.803], [1.154, 0.359, 22.311], [9.701, 3.847, 18.194], [3.59, 8.106, 12.733], [1.154, 3.859, 22.308], [1.047, 5.855, 17.923], [2.586, 0.358, 23.851], [7.591, 3.745, 18.499], [8.991, 5.613, 23.41], [2.497, 0.294, 17.663], [3.596, 7.117, 19.58], [10.284, 3.86, 23.779], [8.571, 5.824, 19.116], [10.281, 0.363, 23.778], [5.029, 3.862, 23.804], [8.55, 8.833, 19.237], [4.987, 2.116, 21.847], [6.19, 9.108, 18.238], [6.272, 2.124, 18.155], [4.784, 9.138, 19.612], [6.079, 7.351, 20.202], [2.269, 2.107, 22.032], [7.322, 7.367, 18.511], [1.153, 7.36, 22.308], [8.99, 9.113, 23.41], [2.65, 0.552, 14.512], [7.513, 5.614, 22.031], [1.04, 8.802, 18.024], [0.979, 0.389, 20.204], [7.844, 7.363, 23.845], [6.398, 3.864, 22.329], [10.239, 9.113, 21.823], [4.241, 4.241, 14.629], [1.553, 10.246, 15.998], [6.916, 2.102, 14.607], [9.832, 9.611, 16.07], [1.373, 2.316, 14.934], [2.466, 7.335, 17.905], [8.274, 8.296, 11.889], [7.309, 4.553, 13.7], [9.594, 5.554, 16.343], [5.687, 5.984, 15.564], [2.492, 3.935, 16.37], [7.67, 0.048, 16.644], [6.33, 3.899, 20.191], [0.171, 6.605, 11.013], [1.521, 2.052, 17.979], [6.08, 5.594, 18.136], [10.134, 2.367, 9.987], [1.086, 5.238, 15.027], [9.76, 0.305, 18.361], [6.389, 7.842, 14.121], [5.93, 0.246, 15.165], [8.082, 3.214, 11.344], [8.434, 2.117, 19.41], [9.448, 0.207, 11.592]]}, "structure_after_r2SCAN": {"cell_angstrom": [10.5, 10.5, 29.0], "elements": "O Si Si Si O O O Si O O O O O O O Si O O Si Si O O Si O O Si O O Si O Si O Si O Si O O O Si O O O O O Si Si O O O Si O O O O Si O O Si O O O O O Si O Si O Si Si Si O O O O Hf O O O Hf Hf O Hf O Hf Hf O O Hf O O O O Hf O O O O Hf Hf O O O Hf O O Hf O O O O Hf O Hf Hf O O Hf Hf Hf O O O O O O O O O Hf O O Hf Hf Hf Hf O O O O Hf O O O O Pm O Sn O O Pm Pm Pm O O Sn O O Pm O O O Pm O O O", "tags": "000101011001010100111011011100010111100000010000100101010111101011000101121212111112222212121112122222221121222112121211212212111121221211222111111111111111111111111", "positions_angstrom": [[7.743, 0.365, 5.483], [9.655, 6.299, 8.102], [7.18, 1.645, 6.358], [6.926, 8.086, 12.624], [1.966, 5.513, 5.685], [2.79, 3.881, 9.635], [10.245, 7.582, 7.317], [1.905, 9.22, 10.181], [5.582, 3.098, 11.974], [6.762, 8.245, 5.289], [7.498, 1.3, 7.936], [2.975, 3.576, 12.222], [8.402, 5.485, 7.451], [3.928, 0.552, 16.009], [0.429, 5.288, 8.024], [10.611, 1.854, 14.074], [3.124, 0.401, 6.71], [3.268, 7.054, 7.448], [0.497, 0.126, 12.112], [4.305, 2.976, 12.994], [4.627, 5.869, 12.336], [9.973, 4.476, 5.732], [5.553, 6.142, 11.037], [2.268, 6.049, 11.197], [5.882, 6.712, 7.276], [0.976, 6.262, 14.132], [5.87, 7.73, 11.423], [7.393, 10.088, 10.011], [1.796, 0.036, 7.58], [5.55, 1.588, 6.159], [4.544, 6.226, 8.034], [0.636, 8.277, 10.497], [3.195, 3.532, 8.126], [9.32, 6.439, 9.658], [7.074, 3.739, 11.795], [9.857, 0.484, 14.348], [1.312, 9.715, 13.118], [1.057, 1.199, 8.474], [6.973, 10.341, 8.485], [4.412, 6.795, 5.149], [4.245, 4.676, 7.652], [9.366, 8.758, 5.297], [4.045, 2.17, 8.235], [4.179, 9.156, 13.794], [7.913, 9.271, 5.878], [8.308, 4.665, 6.054], [7.144, 5.593, 5.25], [2.264, 9.379, 8.625], [6.839, 5.184, 11.025], [2.872, 6.86, 5.87], [5.365, 10.351, 8.127], [4.79, 6.286, 9.624], [7.734, 9.245, 7.526], [3.199, 8.744, 10.993], [6.051, 6.814, 5.664], [0.614, 4.224, 10.907], [7.751, 3.126, 6.028], [8.099, 9.708, 11.409], [4.054, 1.405, 13.3], [9.556, 3.062, 14.447], [6.964, 9.783, 12.642], [1.903, 3.441, 7.114], [7.62, 3.655, 15.951], [0.908, 4.65, 6.591], [10.622, 7.013, 15.3], [7.892, 2.988, 14.469], [0.64, 10.018, 6.608], [0.274, 8.526, 6.117], [4.538, 0.976, 7.277], [2.256, 4.413, 11.055], [1.712, 7.989, 5.479], [1.395, 0.196, 10.762], [1.059, 3.224, 19.779], [2.434, 5.009, 21.563], [0.164, 1.554, 18.917], [10.408, 1.514, 21.356], [10.405, 6.236, 12.896], [2.435, 8.51, 21.566], [5.134, 1.582, 19.219], [4.973, 4.953, 19.247], [6.402, -0.262, 19.729], [10.672, 4.904, 19.212], [0.424, 1.761, 12.431], [3.901, 8.508, 22.963], [6.565, -0.235, 21.861], [7.68, 1.517, 21.564], [5.153, 5.015, 21.379], [6.565, 6.763, 21.861], [3.714, 8.498, 17.505], [5.196, -0.238, 23.336], [2.336, 7.039, 13.84], [8.011, 3.265, 23.38], [10.611, 8.621, 19.218], [4.076, 3.236, 18.661], [7.936, 6.464, 16.176], [7.678, 8.515, 21.566], [3.964, -0.015, 19.022], [3.901, 1.508, 22.963], [9.158, 1.514, 22.944], [10.45, 6.764, 23.31], [8.009, -0.234, 23.379], [10.406, 5.013, 21.356], [3.9, 5.009, 22.961], [5.152, 8.514, 21.38], [0.887, 6.751, 19.739], [7.813, -0.281, 18.11], [2.753, 6.758, 23.379], [3.805, 5.64, 16.362], [2.753, 3.259, 23.379], [5.196, 6.76, 23.336], [1.321, -0.241, 21.844], [9.84, 3.279, 17.783], [3.629, 7.663, 12.547], [1.321, 3.258, 21.841], [1.292, 5.209, 17.532], [2.752, -0.242, 23.384], [7.731, 3.164, 18.048], [9.158, 5.012, 22.943], [2.616, -0.198, 17.376], [3.744, 6.558, 19.147], [10.451, 3.26, 23.312], [8.803, 5.318, 18.597], [10.448, -0.237, 23.312], [5.196, 3.262, 23.337], [8.701, 8.288, 18.762], [5.154, 1.515, 21.38], [6.325, 8.522, 17.772], [6.43, 1.538, 17.655], [4.946, 8.563, 19.168], [6.244, 6.756, 19.748], [2.436, 1.507, 21.565], [7.48, 6.801, 18.052], [1.32, 6.76, 21.841], [9.157, 8.513, 22.944], [2.82, 0.114, 14.25], [7.68, 5.014, 21.564], [1.176, 8.227, 17.595], [1.16, -0.202, 19.705], [8.011, 6.763, 23.378], [6.565, 3.264, 21.862], [10.406, 8.513, 21.356], [4.486, 3.709, 14.456], [1.678, 9.844, 15.705], [7.127, 1.663, 14.197], [10.025, 9.197, 15.696], [1.59, 1.961, 14.706], [2.612, 6.8, 17.458], [8.372, 8.116, 11.794], [7.433, 4.174, 13.409], [9.736, 5.003, 16.062], [5.884, 5.494, 15.224], [2.698, 3.507, 16.115], [7.822, -0.544, 16.172], [6.484, 3.31, 19.728], [0.249, 6.401, 10.997], [1.695, 1.598, 17.603], [6.244, 5.038, 17.704], [10.293, 2.233, 10.1], [1.22, 4.783, 14.776], [9.932, -0.26, 17.873], [6.551, 7.448, 14.004], [6.012, -0.07, 14.897], [8.222, 2.899, 11.084], [8.575, 1.522, 18.948], [9.472, 0.009, 11.485]]}, "notes_on_the_results": {"known_limit": "Where our DFT code holds a lanthanide's 4f shell in the core, it uses pslibrary's PAW files with an added f projector. That projector was set by agreement with VASP, so a repeat in VASP isn't wholly independent. "}, "run_times": ["melt and quench of 2 cells with the learned potential PET-MAD, 64 runs (165 atoms): 2,199 to 6,314 s each on 4 vCPUs (AMD EPYC, Intel Xeon).", "r²SCAN relaxation in our DFT code, 126 runs (165 atoms): 157 to 1,215 s each on 16 vCPUs (AMD EPYC, Intel Xeon).", "HSE06 single point in our DFT code, 4 runs (165 atoms): 413 to 1,012 s each on 16 vCPUs (AMD EPYC, Intel Xeon)."]}